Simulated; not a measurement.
{"material": "amorphous Mg₀.₉Hf₀.₁O₁.₁ on Ge", "family": "amorphous insulators on silicon, germanium and other cubic channels", "design": {"channel": "Ge", "host": "Mg", "guest": "Hf", "share": 0.1, "nitrogen": 0}, "what": "one cell of amorphous Mg₀.₉Hf₀.₁O₁.₁", "formula": "Hf6Mg54O66", "method": "Quenched from the melt with the learned potential PET-MAD, which also gave the vibrations, and relaxed with its cell in r²SCAN (our DFT code). The gap with vibrations is from one snapshot, so its difference from the gap at rest is noisy. A gap is at Γ. It passes over one filled level for every 20 anions, and up to as many empty ones that are spread over fewer than ten atoms. The optical permittivity is from r²SCAN in VASP.", "check_against_measurements": {"summary": "This method failed its check, against internal photoemission from one group on 12 channels and photoemission from seven groups on silicon. Between channels, a change in the insulator's conduction edge over the channel's valence edge was 0.68 eV off (root mean square), where 0.5 was allowed and predicting no change gives 0.70. A change of insulator was 0.69 eV off for electrons, against 0.64, and 0.87 for holes, against 0.92. Without silica, both were about twice as far off as predicting no change. Against internal photoemission, the conduction edges of insulators other than silica lay 0.5 eV too low on silicon, on average, and 0.5 eV too high on germanium. Barriers for holes were 0.7 eV too high on average, and Al₂O₃'s and HfO₂'s on silicon 0.9 to 2.3 eV too high. Nine of the alloy channels weren't compared, SiGe among them. The channel's gap, which the barrier for electrons subtracts, is unchecked, as are the density, the permittivity and the bonds.", "properties": {}}, "caveats": ["By our own rule, a cell is partly crystallised if its cations' strongest Bragg peak is over half a perfect crystal's. Glassy ones have 0.15 to 0.4 of it, and some lie between.", "The hybrid's gaps of these glasses can miss those of real films by about 2 eV either way. Silica's is 9.9 eV against a measured 8.9 (Afanas'ev and Stesmans, 2000)."], "quench_ps": 14.7, "partly_crystallised": false, "density_g_cm3": 3.986, "optical_permittivity_zz": 3.078, "gap_ev": {"r2scan": 3.718, "hse06": 4.671, "dielectric_dependent_pbe0": 6.104, "dielectric_dependent_pbe0_with_vibrations": 5.812}, "cations": {"Hf": {"anions_around": 6.167, "median_bond_angstrom": 2.113}, "Mg": {"anions_around": 4.926, "median_bond_angstrom": 2.039}}, "largest_force_left_ev_angstrom": 0.076, "structure_from_learned_potential": {"lattice_angstrom": [[11.28, 0.0, 0.0], [0.0, 11.28, 0.0], [0.0, 0.0, 11.28]], "sites_fractional": [["Mg", 0.1489, 0.7276, 0.8567], ["O", 0.5768, 0.3185, 0.4461], ["O", 0.5491, 0.2747, 0.0466], ["O", 0.1653, 0.568, 0.7558], ["O", 0.0459, 0.2182, 0.8653], ["O", 0.5193, 0.8478, 0.4546], ["O", 0.1888, 0.0838, 0.2035], ["Mg", 0.6422, 0.2184, 0.8845], ["O", 0.7762, 0.5922, 0.4267], ["Mg", 0.8888, 0.2729, 0.2598], ["O", 0.6044, 0.7413, 0.2378], ["O", 0.806, 0.5897, 0.7952], ["O", 0.3273, 0.6804, 0.5752], ["O", 0.458, 0.6252, 0.7674], ["Mg", 0.3549, 0.8015, 0.4521], ["O", 0.1146, 0.311, 0.5516], ["Mg", 0.3219, 0.029, 0.5978], ["Mg", 0.1424, 0.6536, 0.3236], ["Mg", 0.9405, 0.8846, 0.9378], ["Mg", 0.0449, 0.4878, 0.1002], ["O", 0.652, 0.9739, 0.1012], ["Mg", 0.004, 0.1946, 0.4657], ["Mg", 0.4927, 0.4159, 0.9634], ["Mg", 0.8056, 0.0686, 0.1004], ["Mg", 0.2824, 0.7597, 0.1597], ["Mg", 0.5319, 0.5906, 0.6119], ["Mg", 0.7961, 0.5686, 0.6135], ["Mg", 0.7927, 0.8138, 0.7063], ["O", 0.1612, 0.5307, 0.4503], ["Mg", 0.0401, 0.9966, 0.1488], ["Mg", 0.1889, 0.3688, 0.3828], ["Mg", 0.9274, 0.7232, 0.445], ["Mg", 0.8277, 0.5597, 0.2481], ["O", 0.9723, 0.6482, 0.2868], ["Mg", 0.6923, 0.3534, 0.118], ["Mg", 0.6868, 0.4576, 0.8132], ["Hf", 0.3271, 0.4912, 0.7559], ["O", 0.1552, 0.8142, 0.6997], ["O", 0.657, 0.0563, 0.4884], ["O", 0.0133, 0.0197, 0.438], ["Mg", 0.8462, 0.6615, 0.9474], ["O", 0.3156, 0.6981, 0.3242], ["Hf", 0.652, 0.7393, 0.4274], ["O", 0.3003, 0.2422, 0.4184], ["Mg", 0.7659, 0.8264, 0.1891], ["O", 0.8947, 0.9146, 0.1119], ["Hf", 0.9106, 0.2897, 0.9791], ["O", 0.9166, 0.3989, 0.667], ["O", 0.7866, 0.843, 0.3653], ["O", 0.0989, 0.9703, 0.9861], ["Mg", 0.3985, 0.2, 0.8185], ["Mg", 0.3111, 0.1041, 0.3208], ["O", 0.9214, 0.1518, 0.6272], ["Mg", 0.1734, 0.367, 0.9198], ["Hf", 0.5787, 0.0522, 0.6675], ["O", 0.4299, 0.9298, 0.6928], ["O", 0.0084, 0.7209, 0.9552], ["O", 0.1606, 0.6142, 0.1412], ["Mg", 0.8001, 0.2844, 0.5991], ["Mg", 0.6776, 0.1985, 0.3805], ["O", 0.7523, 0.3503, 0.9362], ["Mg", 0.0328, 0.2696, 0.6947], ["Mg", 0.8411, 0.0794, 0.7594], ["Mg", 0.0149, 0.7383, 0.1367], ["O", 0.1676, 0.0647, 0.6628], ["O", 0.388, 0.4352, 0.5948], ["O", 0.4252, 0.1685, 0.6382], ["Mg", 0.8281, 0.9823, 0.4666], ["Mg", 0.4154, 0.9334, 0.8821], ["Hf", 0.1278, 0.0632, 0.8403], ["Mg", 0.3385, 0.5505, 0.4561], ["O", 0.2973, 0.0755, 0.9045], ["O", 0.0067, 0.4385, 0.9272], ["O", 0.887, 0.4015, 0.1369], ["Mg", 0.5295, 0.8452, 0.1112], ["Mg", 0.6304, 0.6122, 0.1085], ["O", 0.7816, 0.8106, 0.8828], ["O", 0.3064, 0.7849, 0.8882], ["Mg", 0.2933, 0.499, 0.126], ["O", 0.8888, 0.8602, 0.5768], ["Mg", 0.5209, 0.0004, 0.3928], ["O", 0.9801, 0.966, 0.7821], ["O", 0.6717, 0.7127, 0.6192], ["Mg", 0.6499, 0.4677, 0.4093], ["Mg", 0.1456, 0.6689, 0.5902], ["O", 0.5281, 0.5949, 0.436], ["O", 0.6595, 0.4589, 0.632], ["Mg", 0.6676, 0.9449, 0.9151], ["O", 0.5393, 0.0745, 0.8552], ["Mg", 0.5405, 0.3257, 0.6253], ["O", 0.9594, 0.1696, 0.1159], ["O", 0.7128, 0.9642, 0.7315], ["Mg", 0.2842, 0.28, 0.5902], ["O", 0.5107, 0.3455, 0.8081], ["O", 0.1005, 0.7961, 0.4694], ["Mg", 0.6322, 0.6973, 0.8345], ["Mg", 0.4623, 0.6109, 0.2739], ["O", 0.1745, 0.3651, 0.0919], ["O", 0.4265, 0.6345, 0.1091], ["O", 0.4831, 0.1314, 0.2893], ["O", 0.8016, 0.1213, 0.9284], ["O", 0.3043, 0.9708, 0.4332], ["O", 0.657, 0.4834, 0.2277], ["O", 0.6024, 0.5561, 0.9454], ["Mg", 0.1154, 0.2331, 0.1764], ["Mg", 0.5692, 0.1298, 0.1405], ["O", 0.2581, 0.3174, 0.7731], ["Mg", 0.4406, 0.3077, 0.345], ["Mg", 0.9769, 0.5296, 0.7711], ["O", 0.1292, 0.8498, 0.2067], ["Hf", 0.0499, 0.9252, 0.605], ["O", 0.7991, 0.6676, 0.1111], ["O", 0.543, 0.8137, 0.9345], ["O", 0.3763, 0.905, 0.1175], ["Mg", 0.4251, 0.6675, 0.9414], ["O", 0.0501, 0.2929, 0.3198], ["O", 0.7286, 0.1976, 0.2058], ["Mg", 0.2544, 0.0015, 0.0652], ["O", 0.3316, 0.483, 0.9397], ["Mg", 0.0227, 0.4603, 0.533], ["Mg", 0.3462, 0.7751, 0.7157], ["O", 0.3574, 0.4536, 0.2932], ["O", 0.6757, 0.2047, 0.6979], ["Mg", 0.1423, 0.9253, 0.3594], ["O", 0.9692, 0.6166, 0.594], ["O", 0.8331, 0.2632, 0.4268]]}, "structure_after_r2scan": {"lattice_angstrom": [[11.393, -0.207, 0.017], [-0.207, 11.296, 0.088], [0.017, 0.088, 11.138]], "sites_fractional": [["Mg", 0.1456, 0.7262, 0.8568], ["O", 0.5862, 0.3182, 0.4446], ["O", 0.5449, 0.2723, 0.0495], ["O", 0.161, 0.5654, 0.7553], ["O", 0.048, 0.2186, 0.8684], ["O", 0.5129, 0.8378, 0.4407], ["O", 0.1898, 0.0876, 0.2087], ["Mg", 0.6432, 0.2181, 0.884], ["O", 0.7741, 0.6005, 0.4267], ["Mg", 0.8865, 0.2598, 0.2621], ["O", 0.6076, 0.7347, 0.2345], ["O", 0.8092, 0.5825, 0.7939], ["O", 0.3239, 0.6782, 0.5809], ["O", 0.4584, 0.6262, 0.7672], ["Mg", 0.3479, 0.8024, 0.457], ["O", 0.1196, 0.316, 0.5562], ["Mg", 0.3236, 0.0309, 0.6024], ["Mg", 0.1424, 0.6584, 0.3229], ["Mg", 0.9403, 0.8821, 0.9379], ["Mg", 0.0456, 0.4874, 0.097], ["O", 0.6519, 0.9661, 0.1004], ["Mg", 0.0163, 0.1894, 0.4696], ["Mg", 0.4914, 0.4124, 0.9635], ["Mg", 0.8036, 0.0638, 0.1011], ["Mg", 0.2802, 0.762, 0.1483], ["Mg", 0.5314, 0.59, 0.6125], ["Mg", 0.7949, 0.5708, 0.6124], ["Mg", 0.792, 0.8222, 0.7036], ["O", 0.1631, 0.5338, 0.4485], ["Mg", 0.0367, 0.9992, 0.1496], ["Mg", 0.192, 0.3735, 0.3845], ["Mg", 0.9294, 0.7275, 0.4455], ["Mg", 0.8306, 0.5591, 0.2511], ["O", 0.9734, 0.6514, 0.291], ["Mg", 0.6919, 0.3489, 0.1174], ["Mg", 0.6841, 0.4541, 0.8131], ["Hf", 0.3218, 0.4965, 0.7522], ["O", 0.1562, 0.8152, 0.6994], ["O", 0.6359, 0.0518, 0.4947], ["O", 0.0298, 0.0204, 0.4361], ["Mg", 0.8436, 0.6586, 0.9449], ["O", 0.3125, 0.7076, 0.3218], ["Hf", 0.6531, 0.7471, 0.4288], ["O", 0.3026, 0.2493, 0.4178], ["Mg", 0.762, 0.8263, 0.1859], ["O", 0.8941, 0.9133, 0.1111], ["Hf", 0.9093, 0.2877, 0.983], ["O", 0.9113, 0.3939, 0.653], ["O", 0.7814, 0.8585, 0.3621], ["O", 0.0957, 0.9746, 0.9867], ["Mg", 0.4022, 0.2004, 0.8228], ["Mg", 0.315, 0.1141, 0.3218], ["O", 0.9291, 0.1481, 0.6316], ["Mg", 0.1729, 0.3647, 0.9211], ["Hf", 0.577, 0.0523, 0.6709], ["O", 0.4302, 0.9301, 0.6903], ["O", 0.0055, 0.7206, 0.9548], ["O", 0.1586, 0.6156, 0.1399], ["Mg", 0.8045, 0.2636, 0.5895], ["Mg", 0.6629, 0.1865, 0.3725], ["O", 0.7552, 0.3491, 0.9378], ["Mg", 0.0295, 0.2755, 0.697], ["Mg", 0.8453, 0.0759, 0.7647], ["Mg", 0.0112, 0.74, 0.1366], ["O", 0.1702, 0.0666, 0.6597], ["O", 0.3889, 0.4379, 0.595], ["O", 0.4262, 0.1712, 0.6423], ["Mg", 0.8323, 0.0017, 0.4616], ["Mg", 0.4123, 0.9321, 0.9013], ["Hf", 0.1278, 0.0671, 0.8388], ["Mg", 0.3388, 0.554, 0.4572], ["O", 0.2947, 0.0764, 0.9035], ["O", 0.0077, 0.4346, 0.923], ["O", 0.891, 0.3961, 0.1397], ["Mg", 0.5255, 0.8347, 0.1095], ["Mg", 0.6377, 0.6064, 0.1128], ["O", 0.7798, 0.8069, 0.8815], ["O", 0.3037, 0.7777, 0.8928], ["Mg", 0.2918, 0.505, 0.1269], ["O", 0.89, 0.8648, 0.5702], ["Mg", 0.5017, 0.9966, 0.399], ["O", 0.9813, 0.9634, 0.7809], ["O", 0.671, 0.7179, 0.6213], ["Mg", 0.6449, 0.4764, 0.4115], ["Mg", 0.1447, 0.6699, 0.5905], ["O", 0.5258, 0.597, 0.4357], ["O", 0.6527, 0.4679, 0.6311], ["Mg", 0.6652, 0.9404, 0.9146], ["O", 0.5393, 0.0718, 0.8637], ["Mg", 0.5447, 0.3251, 0.6266], ["O", 0.9602, 0.1658, 0.123], ["O", 0.712, 0.9671, 0.7338], ["Mg", 0.2863, 0.2796, 0.5943], ["O", 0.5209, 0.3412, 0.8113], ["O", 0.1072, 0.7983, 0.4668], ["Mg", 0.6294, 0.6971, 0.8316], ["Mg", 0.4577, 0.6282, 0.2758], ["O", 0.1724, 0.3676, 0.0951], ["O", 0.4201, 0.6482, 0.11], ["O", 0.487, 0.1339, 0.2912], ["O", 0.8049, 0.1237, 0.93], ["O", 0.3154, 0.9759, 0.4326], ["O", 0.6652, 0.4761, 0.2299], ["O", 0.6034, 0.5544, 0.9488], ["Mg", 0.113, 0.235, 0.1848], ["Mg", 0.565, 0.1206, 0.1347], ["O", 0.264, 0.319, 0.7772], ["Mg", 0.4458, 0.318, 0.3454], ["Mg", 0.9725, 0.5262, 0.7664], ["O", 0.1336, 0.8541, 0.1991], ["Hf", 0.053, 0.9251, 0.6026], ["O", 0.8041, 0.6666, 0.1129], ["O", 0.5413, 0.8098, 0.9305], ["O", 0.3816, 0.9139, 0.0986], ["Mg", 0.4241, 0.6634, 0.9398], ["O", 0.0455, 0.2994, 0.3271], ["O", 0.7262, 0.1926, 0.1982], ["Mg", 0.2491, 0.0029, 0.069], ["O", 0.3352, 0.4851, 0.9394], ["Mg", 0.0237, 0.4618, 0.5271], ["Mg", 0.3482, 0.7766, 0.7201], ["O", 0.3587, 0.4606, 0.2933], ["O", 0.6775, 0.2067, 0.6967], ["Mg", 0.152, 0.9291, 0.3538], ["O", 0.9706, 0.6162, 0.5911], ["O", 0.8327, 0.1977, 0.4224]]}, "run_times": ["r²SCAN and HSE06 on the channel's crystal in our DFT code (8 atoms): 44 s on 16 vCPUs (Intel Xeon).", "melt, quench and vibrations of the glass with PET-MAD, 6 runs (126 atoms): 3,063 to 3,180 s each on 4 vCPUs (AMD EPYC).", "r²SCAN relaxation of the glass in our DFT code, 6 runs (126 atoms): 109 to 370 s each on 16 vCPUs (AMD EPYC, Intel Xeon).", "levels of the glass in our DFT code, once with HSE06 and twice with dielectric-dependent PBE0, 6 runs (126 atoms): 371 to 721 s each on 16 vCPUs (AMD EPYC).", "melt and quench of the insulator on the channel with PET-MAD, 10 runs (257 atoms): 1,273 to 5,210 s each on 16 vCPUs (AMD EPYC).", "r²SCAN relaxation of the stack in our DFT code, 10 runs (257 atoms): 260 to 1,007 s each on 16 vCPUs (AMD EPYC, Intel Xeon)."]}